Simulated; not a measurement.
{"formula": "CePt4B", "space_group": "P6/mmm", "property": "a calculation that gave no result", "of": {"calculation": "harmonic phonons", "settings": {"functional": "r2SCAN", "listed": true, "wide": true}}, "method": {"name": "harmonic phonons, for the crystal as relaxed in r²SCAN", "program": "dft"}, "notes": ["The remaining notes are on the crystal's structure and ground state.", "r²SCAN leaves the 4f electron of trivalent Ce at the Fermi level, which can make an insulator a metal. A partly filled 4f shell has several states in r²SCAN, and a calculation can end in one that is up to 0.1 eV per atom above the lowest.", "r²SCAN can give a metal moments that are too large, or that the real one lacks, and can choose the wrong order."], "caution": "The crystal's structure or ground state is in some doubt; see the notes after the results.", "structure": {"cell": {"a": 5.464, "c": 7.665}, "sites": [["Ce", "1a", 0, 0, 0], ["Ce", "1b", 0, 0, 0.5], ["Pt", "2c", "1/3", "2/3", 0], ["Pt", "6i", 0.5, 0, 0.3], ["B", "2d", "1/3", "2/3", 0.5]], "relaxed_in": "r²SCAN", "starting_structure": "a calculated one from the Materials Project"}, "ground_state": {"method": "r²SCAN", "program": "dft", "energy_above_hull_meV_per_atom": 19, "magnetic_order": "ferromagnetic", "kind_of_order_is_decided_in_this_method": false}, "notes_on_the_results": {"notes": ["No spectrum is given, since one of its calculations didn't finish.", "The remaining notes are on the crystal's structure and ground state.", "The magnetic order is undecided, since the lowest states are too close to rank with confidence.", "A further run with spin–orbit coupling ended with markedly other moments than the ground state's, which may or may not be the coupling's doing."]}, "run_times": {"this_calculation": ["r²SCAN single point, 4 runs (12 atoms, 800 k-points, spin-polarised): 58 s to 36 min each on 16 vCPUs, summing to 99 min.", "r²SCAN single point, 6 runs (12 atoms, 800 k-points, spin-polarised): 28 to 64 min each on 32 vCPUs (Intel Xeon), summing to 4.8 h.", "r²SCAN single point, with its SCF unconverged, 24 runs (spin-polarised): from 12 min (12 atoms, 800 k-points) to 2.3 h (24 atoms, 400 k-points) on 16 vCPUs, summing to 33 h.", "r²SCAN single point, out of memory (24 atoms, 400 k-points, spin-polarised): 3 s on 32 vCPUs (Intel Xeon).", "Together these used 700 vCPU-hours."]}}